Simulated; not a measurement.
{"formula": "CaAl2Si2O7(OH)2·H2O", "space_group": "Cmcm", "property": "relaxed structure and ground state", "method": {"name": "r²SCAN0", "program": "dft", "in_general": "The crystal is relaxed with density functional theory in a plane-wave PAW code, using r²SCAN0, a hybrid of r²SCAN with a quarter of exact exchange, with spin. DFT starts from a learned potential's guess (PET-MAD or PET-OMat) where that lies near the starting structure, and from the starting structure too where the guess goes far. A few collinear magnetic orders are tried wherever a moment survives, and the relaxation keeps the starting symmetry unless such an order lowers it. All this is at 0 K, for perfectly ordered crystals, without zero-point energy, spin–orbit coupling, a Hubbard U or long-range dispersion forces. Here r²SCAN relaxes each crystal first and searches its magnetic orders. r²SCAN0 then relaxes it again on a coarser k-mesh, and its energy is corrected to the usual mesh by the change that r²SCAN shows between the two. In HSE06, where we tested it, that leaves an error of about 2 meV per atom in an insulator, and up to 20 in a metal. Where both functionals give a crystal no moments and a gap of over 0.15 eV, and r²SCAN shows that the coarser mesh displaces its structure, that is corrected in the same way."}, "structure": {"cell": {"a": 5.79, "b": 8.776, "c": 13.068}, "sites": [["Ca", "4c", 0, 0.1659, 0.25], ["Al", "8d", 0.25, 0.25, 0], ["H", "8f", 0, 0.035, 0.5643], ["H", "8f", 0, 0.1651, 0.6884], ["Si", "8f", 0, 0.4824, 0.6326], ["O", "4c", 0, 0.4512, 0.25], ["O", "4c", 0, 0.8952, 0.25], ["O", "8f", 0, 0.1424, 0.5516], ["O", "8f", 0, 0.3607, 0.065], ["O", "16h", 0.2288, 0.3815, 0.6152]], "relaxed_in": "r²SCAN0", "starting_structure": "a measured one from the Crystallography Open Database", "before_relaxation": {"space_group": "Cmcm", "cell": {"a": 5.85, "b": 8.79, "c": 13.122}, "sites": [["Ca", "4c", 0, 0.1667, 0.25], ["Al", "8d", 0.25, 0.25, 0], ["H", "8f", 0, 0.0383, 0.561], ["H", "8f", 0, 0.1623, 0.6886], ["Si", "8f", 0, 0.4807, 0.6328], ["O", "4c", 0, 0.4504, 0.25], ["O", "4c", 0, 0.8899, 0.25], ["O", "8f", 0, 0.1382, 0.5477], ["O", "8f", 0, 0.3629, 0.0648], ["O", "16h", 0.2273, 0.3785, 0.617]]}}, "values": {"volume_Å3_per_atom": 8.74, "density_g_per_cm3": 3.14, "formation_energy_eV_per_atom": -2.62, "band_gap_eV": 8.52, "least_direct_gap_eV": 8.52, "magnetic_order": "none"}, "measured": ["Measured at 295 K: a = 5.850 Å, b = 8.790 Å and c = 13.122 Å (Kolesov et al., European Journal of Mineralogy, 2007; COD 9010839). The relaxed volume is 1.6% smaller. In the measured cell, the relaxed fractional coordinates put every atom within 0.07 Å of its measured place."], "notes_on_the_results": {"notes": ["Relaxed CaAl₂Si₂O₇(OH)₂·H₂O: space group Cmcm, 38 atoms in the primitive cell, 8.74 Å³ per atom, 3.14 g/cm³", "Neighbours: Ca has 8 O (6 at 2.38 to 2.50 and 2 at 2.96 Å) [4 more O at 3.45 to 3.53 Å]. Al has 6 O (2 at 1.86, 2 at 1.90 and 2 at 1.94 Å) [AlO₆ octahedron, angles 80 to 100°]. H1 has 1 O at 0.96 Å, and faces 1 O at 2.17 Å (O–H···O 126°). H2 has 1 O at 0.96 Å, and faces 1 O at 1.80 Å (O–H···O 140°). Si has 4 O (2 at 1.61 and 2 at 1.64 Å) [SiO₄ tetrahedron, angles 102 to 113°]. O1 has 2 Si at 1.64 Å (138° apart) and 1 Ca at 2.50 Å. O2 has 2 H at 0.96 Å (113° apart) and 1 Ca at 2.38 Å. O3 has 1 H at 0.96 Å and 2 Al at 1.86 Å (Al–O–Al 103°). O4 has 1 Si at 1.64 Å, 2 Al at 1.94 Å and 1 Ca at 2.96 Å. O5 has 1 Si at 1.61 Å, 1 Al at 1.90 Å (Si–O–Al 120°) and 1 Ca at 2.40 Å. The shortest Al–Al distance is 2.89 Å, Al–Si 3.04 Å, Si–Si 3.07 Å, Ca–Si 3.45 Å and Ca–Al 3.65 Å.", "Formation energy: −2.620 eV per atom, from fcc Ca (space group Fm-3m), fcc Al (space group Fm-3m), H₂ molecules, Si (space group Fd-3m) and O₂ molecules.", "Magnetism: no moments.", "r²SCAN had relaxed the crystal to 8.88 Å³ per atom.", "Band gap (r²SCAN0): 8.52 eV, direct, at Γ. On this structure r²SCAN's gap is 6.21 eV, and direct."]}, "run_times": {"this_calculation": ["The learned potential PET-MAD, first guess at the structure, which DFT may not use (38 atoms): 12 s on 4 vCPUs (Intel Xeon).", "r²SCAN single point, 2 runs (38 atoms): 6 s (12 k-points) and 21 s (30 k-points, spin-polarised) on 4 vCPUs (AMD EPYC).", "r²SCAN single point, 2 runs (38 atoms, 147 k-points): 11 to 25 s each on 16 vCPUs (AMD EPYC).", "r²SCAN relaxation (38 atoms, 30 k-points, 5 steps): 7 s on 16 vCPUs (AMD EPYC).", "r²SCAN0 relaxation (38 atoms, 12 k-points, 7 steps): 79 s on 16 vCPUs (Intel Xeon).", "r²SCAN single point with band energies (38 atoms, 30 k-points, bands at 58 k-points): 24 s on 16 vCPUs (AMD EPYC).", "r²SCAN single point with band energies (38 atoms, 30 k-points, bands at 4 k-points): 9 s on 4 vCPUs (AMD EPYC).", "r²SCAN0 single point (38 atoms, 32 k-points): 20 s on 16 vCPUs (AMD EPYC).", "Together these used 47 vCPU-minutes."]}}